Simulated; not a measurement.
{"formula": "CaCuP4O12", "space_group": "C2/c", "property": "lattice thermal conductivity", "of": {"temperature_K": 300}, "method": {"name": "the phonons' Boltzmann equation with three-phonon, four-phonon and isotope scattering but none by spins, and wave-like tunnelling between branches, on forces from r²SCAN", "program": "The DFT code, and phono3py 4.13, with our own scripts for the force constants, the four-phonon rates and the isotopes' scattering", "known_error": "In our test of r²SCAN near 300 K on 44 crystals that are bonded in three dimensions, it lay typically 13% above single crystals' measured values and 50% above polycrystals', and one in ten was off by a factor of 2. None of those was a metal or a magnet, or held hydrogen. Our first tests had four-phonon rates from the quartic constants alone. With this record's method, on r²SCAN's or r²SCAN+rVV10's forces from the DFT code, 68 crystals' conductivities near 300 K lay a median of 12% above their measured values, and missed them by a factor of 1.3 on average. Most of those have no molecular ion."}, "notes": ["The crystal is taken as perfectly ordered, and any mixing of its elements on one kind of site, as in a solid solution, would usually lower the conductivity, and greatly if their masses differ widely.", "The conductivity is a mean over directions, for the perfect lattice as it is at 0 K, whether or not that survives to this temperature.", "The force constants were fitted to the forces in 70 randomly displaced supercells, with Born charges found by perturbation theory with PBEsol+U, on the crystal as relaxed in that, with a U of 7 eV on Cu.", "The forces are those of the antiferromagnetic state that was calculated, at 0 K. Heat that the spins carry is left out, and so is their scattering of phonons. That scattering would lower the lattice's part, above all where the spins are disordered. In our test at 300 K, MnF₂, MnO and MnTe, and NiO and Fe₂O₃ with a U, came out at 0.7 to 1.4 times their measured conductivities, but Cr₂O₃ at 3.4 times.", "The strongest bonds set the cubic forces' share, which says little of a loosely held atom.", "The carriers' medians are weighted by the heat that each mode carries, and that of the free path needn't be the product of the other two. These medians follow whichever modes still carry the heat, so more scattering can raise them.", "Branches are counted from the lowest at each wavevector.", "The phonons' mesh has 150 wavevectors, and a listed mode's share of the heat is that of all its equivalent wavevectors together. The modes nearest Γ also stand for the longer waves that the mesh misses, so their shares, and those of the lowest frequencies, depend on the mesh.", "Tunnelling between branches is in the conductivity, and is left out of the shares of the heat and of the medians.", "An element's sites are numbered in the order in which the structure lists them.", "The heat capacity and the diffusivity too are the vibrations' alone.", "Wavevectors q are in the reciprocal axes of the conventional cell.", "The remaining notes are on the crystal's structure and ground state.", "r²SCAN can choose the wrong magnetic order, or give one to a crystal that really has none."], "caution": "The crystal's structure or ground state is in some doubt; see the notes after the results.", "structure": {"cell": {"a": 12.23, "b": 8.672, "c": 9.71, "beta": 117.7}, "sites": [["Ca", "4e", 0, 0.5538, 0.25], ["Cu", "4c", 0.25, 0.25, 0], ["P", "8f", 0.0063, 0.2182, 0.4704], ["P", "8f", 0.1917, -0.0027, 0.6909], ["O", "8f", 0.0436, 0.3594, 0.4194], ["O", "8f", 0.0488, 0.2327, 0.9206], ["O", "8f", 0.0872, 0.1201, 0.1791], ["O", "8f", 0.1235, 0.1056, 0.5427], ["O", "8f", 0.2146, 0.4074, 0.8391], ["O", "8f", 0.2417, 0.0825, 0.8388]], "relaxed_in": "r²SCAN", "starting_structure": "a calculated one from the Materials Project"}, "values": {"conductivity_W_per_m_K": 1.9, "conductivity_by_axis_W_per_m_K": {"a": 2.0, "b": 2.1, "c": 1.6}, "principal_conductivities_W_per_m_K": [1.6, 2.0, 2.1], "isotopically_pure_conductivity_W_per_m_K": 1.9, "conductivity_in_100_nm_grains_W_per_m_K": 1.6, "conductivity_by_axis_within_one_100_nm_grain_W_per_m_K": {"a": 1.6, "b": 1.9, "c": 1.4}, "frequency_below_which_heat_is_carried_in_100_nm_grains_cm-1": {"50%": 56, "90%": 226}, "percent_of_heat_by_the_lowest_three_branches_in_100_nm_grains": 61, "lattice_thermal_diffusivity_mm2_per_s": 0.91, "isochoric_heat_capacity_MJ_per_m3_K": 2.09, "heat_carriers": {"median_free_path_nm": 12, "median_speed_km_per_s": 2.6, "median_lifetime_ps": 4.6, "percent_of_heat_capacity_that_carries_half_the_heat": 0.81}, "frequency_below_which_heat_is_carried_cm-1": {"50%": 49, "90%": 197}, "percent_of_heat_by_frequency_cm-1": {"0 to 50": 51, "50 to 100": 26, "100 to 150": 8, "150 to 200": 4, "200 to 250": 4, "250 to 300": 2, "over 300": 5}, "percent_of_heat_by_branch": {"1": 27, "2": 23, "3": 18, "4": 3, "5": 1, "6": 1, "7 to 108": 27}, "modes_that_carry_the_most_heat": [{"branch": 1, "at": "q = (0, 0, 1/5)", "equivalent_wavevectors": 2, "frequency_cm-1": 24, "speed_km_per_s": 3.5, "lifetime_ps": 31, "percent_of_heat": 5.3}, {"branch": 1, "at": "q = (1/3, 0, 0)", "equivalent_wavevectors": 2, "frequency_cm-1": 17, "speed_km_per_s": 3.9, "lifetime_ps": 19, "percent_of_heat": 4.8}, {"branch": 3, "at": "q = (0, 1/5, 0)", "equivalent_wavevectors": 2, "frequency_cm-1": 47, "speed_km_per_s": 5.7, "lifetime_ps": 8.5, "percent_of_heat": 3.9}, {"branch": 3, "at": "q = (1/3, 0, −1/5)", "equivalent_wavevectors": 2, "frequency_cm-1": 47, "speed_km_per_s": 4.5, "lifetime_ps": 10, "percent_of_heat": 3.5}, {"branch": 2, "at": "q = (1/3, 0, 0)", "equivalent_wavevectors": 2, "frequency_cm-1": 32, "speed_km_per_s": 3.1, "lifetime_ps": 19, "percent_of_heat": 3.0}, {"branch": 2, "at": "q = (0, 1/5, 1/5)", "equivalent_wavevectors": 4, "frequency_cm-1": 31, "speed_km_per_s": 2.9, "lifetime_ps": 13, "percent_of_heat": 2.7}, {"branch": 1, "at": "q = (1/3, 1/5, −1/5)", "equivalent_wavevectors": 4, "frequency_cm-1": 34, "speed_km_per_s": 2.6, "lifetime_ps": 14, "percent_of_heat": 2.7}, {"branch": 2, "at": "q = (1/3, 1/5, 0)", "equivalent_wavevectors": 4, "frequency_cm-1": 41, "speed_km_per_s": 2.9, "lifetime_ps": 8.7, "percent_of_heat": 2.0}], "heat_capacity_weighted_anharmonic_linewidth_percent_of_frequency": 2.4, "cubic_forces_at_classical_thermal_displacements_percent_of_harmonic": 13, "four_phonon_percent_of_heat_carrying_phonons_scattering": 8, "tunnelling_percent_of_conductivity": 24}, "ground_state": {"method": "r²SCAN", "program": "dft", "energy_above_hull_meV_per_atom": 12, "magnetic_order": "antiferromagnetic"}, "notes_on_the_results": {"notes": ["The isotopes' scattering is by Tamura's formula, with each atom's density of modes from our own sum over 9,259 wavevectors, in place of phono3py's widths.", "The four-phonon rates are our own sum of the golden rule. Beside the quartic constants, their amplitude has the cubic ones in second order, which cancel much of the quartic term where stiff bonds swing.", "Resonances, which the three-phonon rates already count, are subtracted from the four-phonon ones, and a rate that then falls below zero is set to zero.", "The direction of the lowest principal value lies 11° from the normal to a and b.", "The conductivity along a may not be converged, since the mesh of phonons has no more wavevectors along a than the coarser one that checks it.", "The conductivity would be 7% higher without four-phonon scattering, and unchanged in the relaxation-time approximation.", "Our own correction for the longest sound waves, which phono3py's mesh samples poorly, gives 13% of the conductivity.", "The grains' walls are taken to scatter every phonon. The conductivity in grains includes 0.45 W/(m K) of tunnelling, which was calculated again with the walls' scattering added to the modes' widths. The values by axis within one grain include tunnelling.", "Tunnelling isn't calculated again for the mean values without four-phonon scattering and with one isotope of each element, but is held at 0.45 W/(m K).", "By the fitted force constants, the lowest optical mode at Γ is 78 cm⁻¹, with 75% of its kinetic energy on O (31% on O4 and 18% on O1), 13% on Ca and 12% on P; and the lowest mode of the waves that double the cell, at the zone-boundary point q = (1, 0, 0), is 48 cm⁻¹, with 55% of its kinetic energy on O (15% on O6 and 14% on O4), 32% on P (20% on P2 and 11% on P1) and 14% on Ca. A mode can be low because its atoms are heavy, so these shares needn't show which atom is held most loosely.", "A separate calculation of its harmonic spectrum, by frozen waves, found no imaginary mode at its own wavevectors.", "The remaining notes are on the crystal's structure and ground state.", "Without a U, the gap in r²SCAN of a compound with moments on an open d shell can be several times too narrow."]}, "run_times": {"this_property": ["Drawing of randomly displaced supercells: 6 s on 4 vCPUs (AMD EPYC).", "r²SCAN single point, 74 runs (spin-polarised): from 18 s (108 atoms, 4 k-points) to 2.5 min (180 atoms, 9 k-points) on 16 vCPUs (AMD EPYC), summing to 78 min.", "PBEsol+U single point, 3 runs (36 atoms, spin-polarised): from 12 s (3×3×3 k-mesh) to 33 s (84 k-points) on 16 vCPUs (AMD EPYC), summing to 60 s.", "PBEsol+U search for the lowest filling of the orbitals (36 atoms, 9 k-points, spin-polarised, light settings): 2.0 min on 4 vCPUs (AMD EPYC).", "PBEsol+U relaxation (36 atoms, 3×3×3 k-mesh, spin-polarised, 11 steps): 45 s on 16 vCPUs (AMD EPYC).", "PBEsol+U single point with band energies, 3 runs (36 atoms, 84 k-points, spin-polarised): from 52 s (bands at 34 k-points) to 81 s (bands at 140 k-points) on 16 vCPUs (AMD EPYC), summing to 3.2 min.", "PBEsol+U DFPT permittivity and Born charges with their ground state (36 atoms, 45 k-points, further k-points of its own for the field's response, spin-polarised): 2.8 min on 16 vCPUs (AMD EPYC).", "phono3py and our own script, phonon Boltzmann transport with three-phonon scattering and randomly sampled four-phonon processes, after a fit of force constants to given forces (36 atoms, 150 three-phonon q-points): 23 min on 16 vCPUs (AMD EPYC).", "Together these used 29 vCPU-hours."]}}